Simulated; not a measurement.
{"material": "MoTe₂ on CdPSe₃", "family": "stacked monolayers of unlike semiconductors", "design": {"first": "CdPSe3", "second": "MoTe2"}, "what": "The band offsets of one monolayer on another. The barrier for an electron is the second sheet's conduction edge less the first's, and for a hole the first's valence edge less the second's. Where a sheet's two faces are of different elements, the one named last faces the other sheet. A polar sheet's free structure may be given either way up. No sheet's stability was tested. Structures are Cartesian, in Å.", "method": "Each free sheet is relaxed in r²SCAN+rVV10 within its structure type, after a rough relaxation in PBEsol. Its band edges against the vacuum are HSE06's, with r²SCAN's shift by spin–orbit coupling. A slightly strained common cell, relaxed in r²SCAN+rVV10, adds the dipole that joining makes. It stands for a twisted or incommensurate stack, on which the spacing and binding depend. The sheets' mixing of states and screening of each other are left out, as are excitons, and an alloy is one ordered cell. All is in VASP, without spin polarisation.", "check_against_measurements": {"summary": "No barrier for electrons was scored against a measurement in this family. Five between dichalcogenides of Mo, W or Pt were missed by 0.07 eV on average (Baranowski 2017, Li 2021, Catanzaro 2023, Zhao 2024, Zhang 2025). The one that was found for another sheet, from MoS₂ into BN, is converted from two measurements for holes that disagree (Xing 2020, Huberich 2026), and the calculation is 1.3 eV under their mean. The barrier for holes failed its check, mostly through doubtful measurements that it missed by up to 2.8 eV, as from WSe₂ into SnS₂ (Zribi 2019). It was 0.4 to 0.5 eV too small into BN from three dichalcogenides (Ulstrup 2019, Sushko 2020, Magorrian 2022), and 0.4 too large from MoSe₂ into PbI₂ (Xiao 2020). From WS₂ into GaS it is 0.97 eV, against 0.58 for stoichiometric GaS and 0.92 for a sulphur-poor film (Lu 2021). The least change below is a guess from those misses. No binding energy was checked.", "properties": {"barrier for electrons": {"bar": "unchecked", "least_change_taken_as_resolved": "0.6 eV"}}, "failed": {"barrier for holes": "an error in a change of 1.12 eV, against a bar of 0.35 and 1.07 for predicting no change, mostly through three doubtful measurements among nine"}}, "caution": "Some of these results are doubtful; see the notes after them.", "first": {"name": "CdPSe3", "formula": "CdPSe3", "structure_type": "a honeycomb of cations around pairs of P, like FePS₃", "edges_against_the_facing_vacuum_eV": {"r2SCAN": {"valence": -5.884, "conduction": -4.01}, "HSE06": {"valence": -6.225, "conduction": -3.851}, "HSE06_with_spin_orbit_shift": {"valence": -6.217, "conduction": -3.848}}, "edges_in_this_cell's_zone": ["K", "Γ"], "gap_eV": 2.368, "least_direct_gap_eV": 2.608, "vacuum_rise_from_far_to_facing_side_eV": 0.0, "before_relaxing": {"symbols": ["Cd", "Cd", "Se", "Se", "Se", "Se", "Se", "Se", "P", "P"], "cell": [[6.65399, 0.0, 0.0], [-3.326995, 5.762524, 0.0], [0.0, 0.0, 17.541777]], "positions": [[0.0, 0.0, 8.876897], [3.326995, 1.920841, 8.66488], [-1.003358, 1.968342, 7.0], [1.120682, 2.036079, 10.541777], [-1.120682, 5.647286, 7.0], [-2.124039, 3.773946, 10.541777], [1.003358, 5.715023, 10.541777], [2.124039, 3.90942, 7.0], [0.0, 3.841683, 7.637101], [0.0, 3.841683, 9.904676]]}, "relaxed": {"symbols": ["Cd", "Cd", "Se", "Se", "Se", "Se", "Se", "Se", "P", "P"], "cell": [[6.523914, 1e-06, 0.0], [-3.261958, 5.649875, 0.0], [0.0, 0.0, 17.546954]], "positions": [[0.0, 0.0, 8.832811], [3.261957, 1.883292, 8.714143], [-1.013118, 1.935481, 7.0], [1.079222, 1.973647, 10.546954], [-1.079223, 5.559521, 7.0], [-2.09234, 3.728418, 10.546954], [1.013117, 5.597686, 10.546954], [2.09234, 3.804749, 7.0], [-0.0, 3.766584, 7.644017], [-0.0, 3.766584, 9.902937]]}}, "second": {"name": "MoTe2", "formula": "MoTe2", "structure_type": "trigonal prisms, like MoS₂", "edges_against_the_facing_vacuum_eV": {"r2SCAN": {"valence": -5.036, "conduction": -3.867}, "HSE06": {"valence": -5.216, "conduction": -3.713}, "HSE06_with_spin_orbit_shift": {"valence": -5.084, "conduction": -3.716}}, "edges_in_this_cell's_zone": ["K", "K"], "gap_eV": 1.367, "least_direct_gap_eV": 1.367, "vacuum_rise_from_far_to_facing_side_eV": 0.0, "before_relaxing": {"symbols": ["Te", "Mo", "Te"], "cell": [[3.5894, 0.0, 0.0], [-1.7947, 3.108512, 0.0], [0.0, 0.0, 17.58497]], "positions": [[0.0, 2.072341, 7.0], [0.0, 0.0, 8.792485], [0.0, 2.072341, 10.58497]]}, "relaxed": {"symbols": ["Te", "Mo", "Te"], "cell": [[3.542262, 0.0, 0.0], [-1.771131, 3.067689, 0.0], [0.0, 0.0, 17.591053]], "positions": [[-0.0, 2.045126, 7.0], [-0.0, 0.0, 8.795526], [-0.0, 2.045126, 10.591053]]}}, "alignment": "type II, with electrons in CdPSe₃ and holes in MoTe₂, 1.22 eV apart", "barriers_from_first_into_second_eV": {"electron": 0.149, "hole": -1.15}, "stack": {"principal_strains": [[-0.0105, -0.0105], [0.0109, 0.0109]], "spacing_A": 3.736, "rigid_binding_meV_per_A2": 14.86, "rise_of_second_sheet_by_the_dipole_eV": 0.017, "before_relaxing": {"symbols": ["Cd", "Cd", "Se", "Se", "Se", "Se", "Se", "Se", "P", "P", "Cd", "Cd", "Se", "Se", "Se", "Se", "Se", "Se", "P", "P", "Cd", "Cd", "Se", "Se", "Se", "Se", "Se", "Se", "P", "P", "Cd", "Cd", "Se", "Se", "Se", "Se", "Se", "Se", "P", "P", "Te", "Mo", "Te", "Te", "Mo", "Te", "Te", "Mo", "Te", "Te", "Mo", "Te", "Te", "Mo", "Te", "Te", "Mo", "Te", "Te", "Mo", "Te", "Te", "Mo", "Te", "Te", "Mo", "Te", "Te", "Mo", "Te", "Te", "Mo", "Te", "Te", "Mo", "Te", "Te", "Mo", "Te"], "cell": [[12.910555, 0.0, 0.0], [-6.455278, 11.180869, 0.0], [0.0, 0.0, 24.567007]], "positions": [[0.0, 0.0, 8.832811], [3.227639, 1.863478, 8.714143], [-1.002459, 1.915118, 7.0], [1.067868, 1.952883, 10.546954], [-1.067868, 5.501031, 7.0], [-2.070326, 3.689193, 10.546954], [1.002459, 5.538794, 10.546954], [2.070328, 3.76472, 7.0], [1e-06, 3.726957, 7.644017], [1e-06, 3.726957, 9.902937], [-3.227639, 5.590435, 8.832811], [0.0, 7.453912, 8.714143], [-4.230098, 7.505553, 7.0], [-2.159771, 7.543317, 10.546954], [-4.295507, 11.091465, 7.0], [-5.297965, 9.279627, 10.546954], [-2.22518, 11.129229, 10.546954], [-1.157311, 9.355155, 7.0], [-3.227638, 9.317391, 7.644017], [-3.227638, 9.317391, 9.902937], [6.455278, 0.0, 8.832811], [9.682917, 1.863478, 8.714143], [5.452819, 1.915118, 7.0], [7.523146, 1.952883, 10.546954], [5.38741, 5.501031, 7.0], [4.384951, 3.689193, 10.546954], [7.457737, 5.538794, 10.546954], [8.525605, 3.76472, 7.0], [6.455278, 3.726957, 7.644017], [6.455278, 3.726957, 9.902937], [3.227639, 5.590435, 8.832811], [6.455278, 7.453912, 8.714143], [2.22518, 7.505553, 7.0], [4.295507, 7.543317, 10.546954], [2.159771, 11.091465, 7.0], [1.157313, 9.279627, 10.546954], [4.230098, 11.129229, 10.546954], [5.297967, 9.355155, 7.0], [3.22764, 9.317391, 7.644017], [3.22764, 9.317391, 9.902937], [9.248077, 1.316756, 17.567007], [10.737756, 2.750201, 15.771481], [9.248077, 1.316756, 13.975954], [6.765278, 3.896956, 17.567007], [8.254957, 5.330401, 15.771481], [6.765278, 3.896956, 13.975954], [5.772158, 0.456689, 17.567007], [7.261838, 1.890134, 15.771481], [5.772158, 0.456689, 13.975954], [4.282479, 6.477157, 17.567007], [5.772158, 7.910602, 15.771481], [4.282479, 6.477157, 13.975954], [3.289359, 3.03689, 17.567007], [4.779038, 4.470334, 15.771481], [3.289359, 3.03689, 13.975954], [-4.159038, 10.777491, 17.567007], [3.785919, 1.030067, 15.771481], [-4.159038, 10.777491, 13.975954], [1.79968, 9.057358, 17.567007], [3.289359, 10.490802, 15.771481], [1.79968, 9.057358, 13.975954], [0.80656, 5.61709, 17.567007], [2.296239, 7.050535, 15.771481], [0.80656, 5.61709, 13.975954], [-0.18656, 2.176823, 17.567007], [1.30312, 3.610267, 15.771481], [-0.18656, 2.176823, 13.975954], [5.275598, 9.917424, 17.567007], [0.31, 0.17, 15.771481], [5.275598, 9.917424, 13.975954], [-1.676239, 8.197291, 17.567007], [-0.18656, 9.630735, 15.771481], [-1.676239, 8.197291, 13.975954], [10.241197, 4.757023, 17.567007], [-1.179679, 6.190468, 15.771481], [10.241197, 4.757023, 13.975954], [7.758397, 7.337224, 17.567007], [-3.662479, 8.770669, 15.771481], [7.758397, 7.337224, 13.975954]]}, "relaxed": {"symbols": ["Cd", "Cd", "Se", "Se", "Se", "Se", "Se", "Se", "P", "P", "Cd", "Cd", "Se", "Se", "Se", "Se", "Se", "Se", "P", "P", "Cd", "Cd", "Se", "Se", "Se", "Se", "Se", "Se", "P", "P", "Cd", "Cd", "Se", "Se", "Se", "Se", "Se", "Se", "P", "P", "Te", "Mo", "Te", "Te", "Mo", "Te", "Te", "Mo", "Te", "Te", "Mo", "Te", "Te", "Mo", "Te", "Te", "Mo", "Te", "Te", "Mo", "Te", "Te", "Mo", "Te", "Te", "Mo", "Te", "Te", "Mo", "Te", "Te", "Mo", "Te", "Te", "Mo", "Te", "Te", "Mo", "Te"], "cell": [[12.910555, 0.0, 0.0], [-6.455278, 11.180869, 0.0], [0.0, 0.0, 24.885408]], "positions": [[0.000171, -0.000508, 8.845341], [3.22739, 1.864494, 8.735812], [-1.011365, 1.901572, 7.00278], [1.084103, 1.938521, 10.578427], [-1.074117, 5.511941, 7.003409], [-2.078636, 3.683931, 10.58579], [1.014375, 5.550509, 10.562338], [2.085205, 3.762441, 7.0], [0.001142, 3.724488, 7.653174], [0.002392, 3.72255, 9.920642], [-3.230131, 5.590453, 8.845154], [-0.000292, 7.45443, 8.728107], [-4.240304, 7.495251, 7.001656], [-2.160832, 7.520989, 10.569313], [-4.300997, 11.105124, 7.004011], [-5.315483, 9.282505, 10.586866], [-2.215258, 11.136628, 10.59069], [-1.144978, 9.35416, 7.003116], [-3.228877, 9.317285, 7.65616], [-3.23061, 9.317203, 9.926915], [6.455627, 0.002266, 8.84555], [9.681984, 1.862598, 8.736258], [5.443823, 1.904235, 7.006231], [7.528156, 1.941011, 10.591572], [5.382388, 5.514316, 7.00505], [4.375664, 3.694816, 10.590517], [7.468777, 5.551662, 10.590209], [8.540827, 3.762769, 7.004453], [6.456568, 3.727357, 7.658802], [6.457481, 3.728268, 9.928804], [3.229709, 5.588875, 8.844027], [6.456809, 7.453613, 8.736674], [2.219024, 7.494438, 7.002182], [4.297903, 7.53701, 10.588153], [2.154207, 11.106497, 7.00016], [1.133458, 9.283855, 10.563732], [4.233511, 11.144123, 10.583644], [5.312458, 9.353461, 7.005146], [3.22655, 9.319668, 7.654339], [3.226072, 9.320571, 9.923278], [9.247723, 1.31672, 17.881237], [10.733908, 2.75279, 16.099642], [9.24836, 1.317591, 14.312008], [6.765157, 3.895912, 17.881229], [8.251773, 5.330727, 16.098897], [6.762857, 3.894364, 14.312514], [5.772884, 0.459035, 17.881746], [7.262811, 1.890398, 16.097883], [5.777087, 0.458332, 14.312533], [4.285472, 6.475267, 17.883636], [5.773219, 7.907983, 16.097827], [4.282583, 6.467689, 14.319662], [3.288754, 3.034106, 17.882207], [4.778037, 4.465439, 16.100306], [3.28313, 3.034165, 14.316301], [-4.159479, 10.777815, 17.879821], [3.786768, 1.0288, 16.097212], [-4.159627, 10.78022, 14.3117], [1.802409, 9.059508, 17.884308], [3.294493, 10.492775, 16.099878], [1.808172, 9.055095, 14.327242], [0.806111, 5.616081, 17.885408], [2.300025, 7.049045, 16.106857], [0.804324, 5.618361, 14.332947], [-0.189028, 2.175978, 17.881998], [1.300822, 3.607188, 16.103166], [-0.194659, 2.179883, 14.317575], [5.277785, 9.916612, 17.880652], [0.309324, 0.170062, 16.097204], [5.278883, 9.913347, 14.312916], [-1.677318, 8.200297, 17.883818], [-0.18292, 9.634515, 16.103087], [-1.670303, 8.203767, 14.324562], [-2.672293, 4.757212, 17.883377], [-1.183142, 6.192971, 16.105451], [-2.674412, 4.763517, 14.31746], [7.758517, 7.33762, 17.880131], [-3.663554, 8.772649, 16.097513], [7.75925, 7.33556, 14.31201]]}}, "notes_on_the_results": {"warnings": ["One barrier is too near zero for this method to settle the type of alignment."]}, "run_times": ["r²SCAN+rVV10 relaxation of a free sheet in VASP, on 5×5 k-points (10 atoms): 875 s on 16 vCPUs (AMD EPYC).", "r²SCAN and HSE06 bands of a free sheet in VASP, on 6×6 k-points (10 atoms): 151 s on 60 vCPUs (AMD EPYC).", "r²SCAN bands of a free sheet with spin–orbit coupling in VASP, on 6×6 k-points (10 atoms): 87 s on 60 vCPUs (AMD EPYC).", "r²SCAN+rVV10 relaxation of a free sheet in VASP, on 9×9 k-points (3 atoms): 271 s on 16 vCPUs (Intel Xeon).", "r²SCAN and HSE06 bands of a free sheet in VASP, on 18×18 k-points (3 atoms): 262 s on 16 vCPUs (Intel Xeon).", "r²SCAN bands of a free sheet with spin–orbit coupling in VASP, on 36×36 k-points (3 atoms): 440 s on 16 vCPUs (Intel Xeon).", "r²SCAN+rVV10 search for the stack's spacing in VASP, on 2×2 k-points (79 atoms): 5,767 s on 60 vCPUs (AMD EPYC).", "r²SCAN+rVV10 relaxation of the stack in VASP, on 2×2 k-points (79 atoms): 3,483 s on 60 vCPUs (Intel Xeon).", "r²SCAN+rVV10 energy and dipole of the stack in VASP, on 2×2 k-points (79 atoms): 2,194 s on 60 vCPUs (Intel Xeon).", "r²SCAN+rVV10 energy and dipole of the stack's lower sheet in VASP, on 2×2 k-points (40 atoms): 277 s on 60 vCPUs (AMD EPYC).", "r²SCAN+rVV10 energy and dipole of the stack's upper sheet in VASP, on 2×2 k-points (39 atoms): 748 s on 60 vCPUs (AMD EPYC)."]}